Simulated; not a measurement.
{"film": "amorphous In–Ga–Zn oxide (In:Ga:Zn = 3:2:1)", "defect": "an oxygen vacancy", "method": "Plane-wave PAW DFT in VASP 6.6.1, with the potentials In_d, Ga_d_GW, Zn, O and H, at 450 eV, in a periodic amorphous cell of about 72 metal atoms, made self-consistent at the one k-point (¼, ¼, ¼). Each run begins with a rough one in PBEsol, which in a charged cell gives a BRMIX warning, as it starts from neutral atoms. Every run is a single point at a structure that r²SCAN relaxed in our DFT code, in a cell that a learned potential had quenched. A defect's structure is a minimum from a search about one site. It needn't be the lowest there, nor its charge the stable one. The cell has one defect for about 100 O, and a uniform background cancels any charge. Its O are matched to the perfect film's by the least movement, which also names any vacant site, and a distance from the defect is from the nearest of that site and its H. r²SCAN and LAK are meta-GGAs, and HSE06 is a screened hybrid. A hyperfine coupling, as ESR or ENDOR sees it, is between the cell's one unpaired electron and a nucleus, with the atoms at rest, scalar relativity and no spin–orbit coupling. It has an isotropic (Fermi contact) part and a dipolar one, and its principal values include both. The core's polarisation is included for O, and left out for the metals. The nuclear g-factors are 5.586 for ¹H, −0.758 for ¹⁷O, 1.231 for ¹¹⁵In, 1.344 for ⁶⁹Ga and 0.350 for ⁶⁷Zn, from PySCF's table. An atom's spin is that within its own sphere, so the atoms' spins add up to less than one, and H's small sphere holds only about 37% of a neutral H atom's. The spread is the share of the atoms over which the spin lies, by the participation ratio of their spins' sizes. The pattern's standard deviation is that in field of all the ESR lines together, resolved splittings included, from the couplings of all the cell's In, Ga and H, taken as those isotopes, over all directions, at a g of 2 and in a much greater field. It isn't one line's width, and where one nucleus gives most of it, ESR may see separate lines. In, Ga and Zn count as bonded to O within 2.65, 2.35 and 2.5 Å, and to H within 2.45, 2.2 and 2.25, and H to O within 1.3.", "film's_making": "The film is modelled by 8 cubic, periodic and stoichiometric cells of 174 atoms, with no surface and no hydrogen of their own. A learned potential cooled each from a melt, at 10 K/ps from 1,900 to 700 K, at no pressure. r²SCAN relaxed the cells to zero pressure, though a cube keeps a shear stress of about 1 GPa, and aged them: it put a vacancy (neutral, and +2) or a proton at each O, or a hydride beside each metal atom, relaxed, undid that and relaxed again, and kept any form that was over 0.04 eV lower with no O–O or metal–metal bond. A wider search can still find lower ones. A sputtered or ALD film isn't made so, and its structure may differ.", "known_errors": "Such a form is almost never the stable one, and many sites have none. Of about 2,100, 99% lay over the mean of the two neighbouring charges in HSE06, and a neutral H atom by 1.7 to 3.2 eV. In eight small radicals in r²SCAN, each element's largest principal values were on average within 3% of those of PySCF with all electrons. In another, whose spin lies in a p orbital of O, r²SCAN's isotropic part there was 50% too large, and HSE06's 4%. At a Zn with spin in its d shell, the core's term that is left out can exceed the isotropic coupling. In six defects' cells in r²SCAN, four k-points moved the largest isotropic coupling by at most 3%, though in three the gap closed, so a larger cell, which wasn't tried, might not hold the electron so. LAK's and HSE06's values are at r²SCAN's structure, and would differ at their own. No second code has repeated a film.", "lab_check": "Against the largest principal values at ten nuclei, of interstitial Zn in ZnSe, H in CaF₂, muonium in MgO and the radicals ZnH, GaO and InO, HSE06's median miss was 5%, with eight within 30%, which passes our bars of 15% and three quarters. r²SCAN's was 5%, and LAK's 6%. But the only Ga and In among them, in GaO and InO, were 46 and 68% too small in HSE06, 30 and 44% in r²SCAN, and 10 and 12% in LAK. We found no measured coupling of a vacancy, or in a film.", "series": "Hyperfine couplings: oxygen vacancies in amorphous In–Ga–Zn oxide (In:Ga:Zn = 3:2:1)", "cell": {"name": "cell 4, site 166", "atoms_with_no_defect": "In36 Ga24 Zn12 O102", "side_Å": 13.03, "film's_density_g/cm³": 6.15}, "charge": "+1", "metals_about_the_vacant_site_in_the_perfect_film": "In3Ga", "atoms_within_4_Å_of_the_defect_or_described_below,_by_their_numbers_in_this_cell,_xyz_in_Å": "the vacant site: 0.00 0.00 0.00; Ga 39: -0.04 1.82 0.01; In 13: 1.59 -1.42 -0.72; O 73: -0.48 -2.31 -0.33; O 167: -2.48 -0.18 -0.25; In 33: -1.74 -1.46 1.20; In 16: -1.59 -0.62 -2.03; O 107: 0.40 2.03 1.78; O 110: 0.54 -1.03 -2.58; O 153: -0.76 1.34 -2.56; O 102: 2.28 -1.48 1.24; O 101: 1.05 2.91 -1.04; O 134: -1.47 2.96 -0.22; O 149: -0.38 -2.19 2.78; O 89: -2.15 -0.38 2.96; In 4: -0.92 1.36 3.30; O 142: 3.38 -0.59 -1.63; Ga 54: 0.61 0.44 -3.83; In 30: 1.69 -1.41 3.26; In 0: -4.51 0.29 -0.83; In 2: -2.40 1.74 -3.94", "electrons": "one more than O²⁻, OH⁻, H⁻ and H₂ need", "spin's_spread": {"r²SCAN": 0.043, "LAK": 0.044, "HSE06": 0.037}, "atom_with_the_most_spin_in_its_sphere": {"r²SCAN": "Ga 39", "LAK": "Ga 39", "HSE06": "Ga 39"}, "nuclei,_which_are_any_H_and_the_atoms_with_the_most_spin_or_contact_density": [{"nucleus": "⁶⁹Ga of atom 39", "neighbours": "O at 1.84, 1.84 and 1.86 Å; nearest metal In at 2.87 Å", "from_the_defect_Å": 1.82, "in_the_perfect_film": "O at 1.82, 1.83, 1.85 and 1.86 Å; nearest metal In at 2.90 Å", "moved_from_there_Å": 0.1, "spin_in_s,_p_and_d": {"r²SCAN": "0.095 0.097 0.004", "LAK": "0.097 0.095 0.002", "HSE06": "0.097 0.098 0.006"}, "isotropic_coupling_MHz": {"r²SCAN": 1822, "LAK": 1891, "HSE06": 1843}, "principal_values_MHz": {"r²SCAN": [1761, 1762, 1941], "LAK": [1826, 1827, 2020], "HSE06": [1781, 1782, 1966]}}, {"nucleus": "¹⁷O of atom 107", "neighbours_(and_how_many_O_each_metal_has)": "Ga at 1.84 Å (3 O), Ga at 1.92 Å (4 O), In at 2.12 Å (6 O)", "from_the_defect_Å": 2.73, "in_the_perfect_film": "Ga at 1.83 Å (4 O), Ga at 1.87 Å (4 O), In at 2.10 Å (6 O)", "moved_from_there_Å": 0.15, "spin_in_s,_p_and_d": {"r²SCAN": "0.008 0.046 0.000", "LAK": "0.008 0.053 0.000", "HSE06": "0.008 0.044 0.000"}, "isotropic_coupling_MHz": {"r²SCAN": -71.0, "LAK": -74.8, "HSE06": -71.3}, "principal_values_MHz": {"r²SCAN": [-61.5, -62.0, -89.6], "LAK": [-65.2, -65.5, -93.8], "HSE06": [-61.9, -62.5, -89.5]}}, {"nucleus": "¹¹⁵In of atom 13", "neighbours": "O at 2.08, 2.10, 2.17, 2.18 and 2.29 Å; nearest metal In at 3.20 Å", "from_the_defect_Å": 2.25, "in_the_perfect_film": "O at 2.10, 2.14, 2.15, 2.21, 2.22 and 2.34 Å; nearest metal In at 3.25 Å", "moved_from_there_Å": 0.11, "spin_in_s,_p_and_d": {"r²SCAN": "0.019 0.014 0.006", "LAK": "0.018 0.013 0.006", "HSE06": "0.021 0.015 0.006"}, "isotropic_coupling_MHz": {"r²SCAN": 579, "LAK": 475, "HSE06": 583}, "principal_values_MHz": {"r²SCAN": [560, 562, 616], "LAK": [454, 456, 514], "HSE06": [562, 564, 623]}}, {"nucleus": "¹⁷O of atom 101", "neighbours_(and_how_many_O_each_metal_has)": "Ga at 1.86 Å (3 O), Zn at 1.98 Å (4 O), In at 2.21 Å (6 O), In at 2.23 Å (6 O)", "from_the_defect_Å": 3.27, "in_the_perfect_film": "Ga at 1.86 Å (4 O), Zn at 1.98 Å (4 O), In at 2.21 Å (6 O), In at 2.23 Å (6 O)", "moved_from_there_Å": 0.05, "spin_in_s,_p_and_d": {"r²SCAN": "0.004 0.034 0.000", "LAK": "0.004 0.038 0.000", "HSE06": "0.004 0.033 0.000"}, "isotropic_coupling_MHz": {"r²SCAN": -31.9, "LAK": -33.4, "HSE06": -32.7}, "principal_values_MHz": {"r²SCAN": [-24.8, -25.0, -45.9], "LAK": [-26.0, -26.3, -47.9], "HSE06": [-25.6, -25.9, -46.5]}}, {"nucleus": "¹¹⁵In of atom 0", "neighbours": "O at 2.10, 2.17, 2.24, 2.24, 2.25 and 2.40 Å; nearest metal Ga at 3.06 Å", "from_the_defect_Å": 4.6, "in_the_perfect_film": "O at 2.07, 2.08, 2.23, 2.25, 2.28 and 2.51 Å; nearest metal Ga at 3.06 Å", "moved_from_there_Å": 0.12, "spin_in_s,_p_and_d": {"r²SCAN": "0.003 0.001 0.000", "LAK": "0.003 0.002 0.000", "HSE06": "0.003 0.001 0.000"}, "isotropic_coupling_MHz": {"r²SCAN": 102, "LAK": 86, "HSE06": 95}, "principal_values_MHz": {"r²SCAN": [101, 101, 106], "LAK": [84, 84, 90], "HSE06": [94, 94, 99]}}, {"nucleus": "¹¹⁵In of atom 2", "neighbours": "O at 2.08, 2.10, 2.17, 2.17 and 2.18 Å; nearest metal In at 3.10 Å", "from_the_defect_Å": 4.93, "in_the_perfect_film": "O at 2.10, 2.10, 2.14, 2.15 and 2.17 Å; nearest metal In at 3.11 Å", "moved_from_there_Å": 0.05, "spin_in_s,_p_and_d": {"r²SCAN": "0.003 0.001 0.000", "LAK": "0.003 0.001 0.000", "HSE06": "0.003 0.001 0.000"}, "isotropic_coupling_MHz": {"r²SCAN": 92.6, "LAK": 78.4, "HSE06": 82.8}, "principal_values_MHz": {"r²SCAN": [91.3, 91.5, 95.0], "LAK": [77.0, 77.1, 81.1], "HSE06": [81.6, 81.7, 85.2]}}], "ESR_pattern's_standard_deviation_mT": {"whole": {"r²SCAN": 96.3, "LAK": 91.4, "HSE06": 96.8}, "without_the_nucleus_that_adds_most": {"r²SCAN": 63.0, "LAK": 51.4, "HSE06": 62.8}}, "run_times": ["r²SCAN single point with spin, and hyperfine couplings, in VASP (173 atoms): 2,387 s on 16 vCPUs (Intel Xeon).", "LAK single point with spin, and hyperfine couplings, in VASP (173 atoms): 2,417 s on 16 vCPUs (Intel Xeon).", "HSE06 single point with spin, and hyperfine couplings, in VASP (173 atoms): 3,927 s on 32 vCPUs (AMD EPYC)."]}